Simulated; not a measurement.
{"formula": "MgAg", "space_group": "Pm-3m", "property": "relaxed structure and ground state", "method": {"name": "revPBE+D3", "program": "dft", "in_general": "The crystal is relaxed with density functional theory in a plane-wave PAW code, using revPBE+D3, with spin. That is revPBE, a GGA functional, with the D3(BJ) correction for dispersion forces. DFT starts from a learned potential's guess (PET-MAD or PET-OMat) where that lies near the starting structure, and from the starting structure too where the guess goes far. A few collinear magnetic orders are tried wherever a moment survives, and the relaxation keeps the starting symmetry unless such an order lowers it. All this is at 0 K, for perfectly ordered crystals, without zero-point energy, spin–orbit coupling or a Hubbard U."}, "structure": {"cell": {"a": 3.241}, "sites": [["Mg", "1a", 0, 0, 0], ["Ag", "1b", 0.5, 0.5, 0.5]], "relaxed_in": "revPBE+D3", "starting_structure": "a measured one from the Crystallography Open Database", "before_relaxation": {"space_group": "Pm-3m", "cell": {"a": 3.311}, "sites": [["Mg", "1a", 0, 0, 0], ["Ag", "1b", 0.5, 0.5, 0.5]]}}, "values": {"volume_Å3_per_atom": 17.03, "density_g_per_cm3": 6.44, "formation_energy_eV_per_atom": -0.275, "band_gap_eV": 0.0, "magnetic_order": "none"}, "measured": ["Measured at an unlisted temperature: a = 3.311 Å (Matsuo et al., Scripta Metallurgica, 1978; COD 1509456). The relaxed volume is 6.2% smaller."], "notes_on_the_results": {"notes": ["Relaxed MgAg: space group Pm-3m, 2 atoms in the primitive cell, 17.03 Å³ per atom, 6.44 g/cm³", "Neighbours: Mg has 8 Ag at 2.81 Å and 6 Mg at 3.24 Å. Ag has 8 Mg at 2.81 Å and 6 Ag at 3.24 Å.", "Formation energy: −0.275 eV per atom, from hcp Mg (space group P6_3/mmc) and fcc Ag (space group Fm-3m).", "Magnetism: no moments. No lower state came from starting with parallel spins.", "Band gap (revPBE+D3): none, so it is a metal. The density of states at the Fermi level, averaged over about 0.1 eV, is 0.28 per eV per atom."]}, "run_times": {"this_calculation": ["The learned potential PET-MAD, first guess at the structure, which DFT may not use (2 atoms): 14 s on 4 vCPUs (Intel Xeon).", "revPBE+D3 single point, 4 runs (2 atoms): from 1 s (256 k-points, spin-polarised) to 5 s (1,458 k-points, spin-polarised, light settings) on 4 vCPUs, summing to 10 s.", "revPBE+D3 relaxation, 2 runs (2 atoms): 5 s (6,912 k-points, 3 steps) and 11 s (2,916 k-points, 5 steps) on 4 vCPUs.", "revPBE+D3 single point with band energies (2 atoms, 1,372 k-points, bands at 204 k-points): 3 s on 4 vCPUs (Intel Xeon).", "s-dftd3, D3 dispersion energies at several volumes (2 atoms): 1 s on 4 vCPUs (Intel Xeon).", "Together these used 2.9 vCPU-minutes."]}}